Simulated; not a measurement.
{"formula": "BaYMg2Au4", "space_group": "R-3m", "property": "optical response and colour of a metal", "method": {"name": "r²SCAN", "program": "dft", "known_error": "In our tests on 21 metals, its reflectance near 633 nm missed the measured one by 4 percentage points in the median, but by 19 to 28 in copper, TiN and AuAl₂, and in an earlier test by 38 in VN."}, "notes": ["The spectrum is that of independent particles, without local fields or spin–orbit coupling. The free electrons' damping isn't calculated, but taken as 0.1 eV. The transitions between bands are smeared by 0.1 eV, and their lifetimes, which would smooth peaks and dips, are left out.", "A reflectance is a flat surface's at normal incidence, and the colour is that of its mirror reflection in daylight. They and ε are means over polarisations. The film is free-standing and has that mean ε, and the sunlight is AM1.5G. The sphere is far smaller than the wavelength, and a value for a range is a mean over photon energy. The dip is the lowest clear local minimum from 390 to 750 nm, and its place is only rough.", "r²SCAN puts the filled d bands of Au too high, so any transitions from them begin too low, in a true metal by some tenths of an eV.", "The lowest plasmon is taken as the first energy at which ε₁ rises through zero with an ε₂ under 2, or under 5 if that zero is sharp. The strongest peak of energy loss can lie far higher. Over 8 eV ε₁ often grazes zero, so the plasmon can be many eV wide, and another zero could have counted. Its energy hasn't been tested against measurement."], "structure": {"cell": {"a": 4.695, "c": 30.102}, "sites": [["Ba", "3a", 0, 0, 0], ["Y", "3b", 0, 0, 0.5], ["Mg", "6c", 0, 0, 0.2388], ["Au", "6c", 0, 0, 0.1168], ["Au", "6c", 0, 0, 0.4036]], "relaxed_in": "r²SCAN", "starting_structure": "a calculated one from the Alexandria database"}, "values": {"unscreened_plasma_energy_of_free_electrons_eV": 4.42, "least_unscreened_plasma_energy_over_polarisations_eV": 2.83, "polarisation_of_plasmon_and_onset": "across c", "lowest_plasmon_eV": 9.05, "interband_onset_eV": null, "reflectance_percent": {"450 nm": 47, "550 nm": 62, "633 nm": 62, "650 nm": 62}, "permittivity_at_633_nm": {"ε1": -7.5, "ε2": 11}, "dip_in_reflectance": {"wavelength_nm": 410, "reflectance_percent": 36}, "interband_ε2": {"0.5 eV": 81, "0.75 eV": 39, "1 eV": 25, "1.25 eV": 18, "1.5 eV": 12, "2 eV": 11, "3 eV": 6.1, "5 eV": 5.1}, "plasmonic_quality_−ε1/ε2_at_633_nm": 0.66, "colour_CIELAB": {"L*": 83, "a*": -5, "b*": 14, "C*": 15}, "sunlight_absorbed_by_an_opaque_piece_percent": 34, "daylight_through_a_10_nm_film_percent": 40, "width_of_hyperbolic_range_eV": 0.0, "absorption_of_a_small_sphere_in_water_um2_per_um3": {"400 to 700 nm": 33, "700 to 1350 nm": 5.6}, "mean_interband_ε2_from_800_to_2500_nm": 31}, "ground_state": {"method": "r²SCAN", "program": "dft", "energy_above_hull_meV_per_atom": 49, "magnetic_order": "none"}, "notes_on_the_results": {"notes": ["The free electrons' plasma energy is 4.42 eV (5.0 across c and 2.8 along c). The plasmon is given for light polarised across c, where the crystal conducts best. That polarisation's ε₁ first rises through zero at 3.60 eV, but with an ε₂ of 4.5 that is too damped to count as a plasmon. With such a loss a zero counts only if its width is under a fifth of its energy, and this one's width is 1.29 eV. The lowest zero that is sharp, or has little loss, is the plasmon at 9.05 eV.", "Up to 8 eV, the mean ε₂ of the transitions between bands has local peaks of 7.5 at 3.2 eV and 6.3 at 4.2 eV. For light polarised across c, the ε₂ of the transitions between bands is already over 1 at 0.3 eV, the lowest energy that is looked at, so no onset is given. A clear window, in which it stays under 1 just above the plasmon, is looked for only where the plasmon lies under 5 eV.", "At 633 nm, by axis, ε is −10 + 11i across c and −1.8 + 13i along c. Depending on the polarisation, it reflects 68% across c and 50% along c, a contrast of 19 points by the unrounded values.", "Between 0.5 and 5 eV, a small sphere of it in water absorbs with its most prominent peak at 2.79 eV, where its cross-section for each volume is 53 μm² per μm³ and ε is −2.6 + 4.5i for the polarisation that absorbs most. By 5 eV that cross-section has risen further, to 73. The sphere's plasmon needs ε₁ near −3.5 and a small ε₂.", "From 4.73 eV to 5.47 eV, ε₁ is negative for one polarisation and positive for another, and that is the widest of several such stretches. But to count as hyperbolic it has to be larger in size than ε₂ in both, and no such range is 0.05 eV wide. Within that stretch it comes nearest at 5.11 eV, where ε is −1.3 + 5.2i across c and 1.2 + 4.9i along c."]}, "run_times": {"this_property": ["r²SCAN single point with independent-particle optics (8 atoms, 392 k-points, 124 bands, k·p interpolation between the k-points): 65 s on 4 vCPUs (AMD EPYC)."]}}